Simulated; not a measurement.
{"formula": "Ge", "space_group": "Fd-3m", "property": "point defect", "of": {"defect": "Fe on Ge's site"}, "method": {"name": "r²SCAN supercell at one k-point, searched from several starting structures in PBEsol, corrected for its size, and set against HSE06's band edges, with the energies of the states that are stable or nearly so from a larger supercell of 128 atoms", "program": "VASP 6.6.1, with our DFT code for the band edges and the permittivity, and pydefect 0.10.1 for the correction", "known_error": "Twenty-nine levels of Ti to Cu, nearly all in tetrahedral semiconductors, were 0.2 eV from measured ones on average, but both in gaps of over 3.5 eV were 0.8 too high; formation energies were 0.5 eV off for Schottky and Frenkel pairs, nearly all in halides, and a like calculation of neutral oxygen vacancies was 0.8 eV off; those tests had no larger supercell. This method failed a later check on impurities in Ge, which was that check's only host with a gap under 1 eV. It missed 7 of 21 measured levels, and we allowed at most a fifth. With each missed one put at a band edge, it was off by 24% of the gap on average, and a guess of mid-gap by 23%. That leaves out 9 more, which it hadn't settled or hadn't been run for. This method failed a later check on 3d metals on a host atom's site, though it would have passed without the cases in Ge. It missed 8 of 35 measured levels, and we allowed at most a fifth. With each missed one put at a band edge, it was off by 19% of the gap on average, and a guess of mid-gap by 23%. That leaves out 10 more, which it hadn't been run for. Of the 19 in hosts other than Ge it missed 1, and was off by 10%, against that guess's 24%."}, "caution": "Some of these results are doubtful; see the notes after them.", "structure": {"origin_choice": 2, "cell": {"a": 5.673}, "sites": [["Ge", "8a", 0.125, 0.125, 0.125]], "relaxed_in": "r²SCAN", "starting_structure": "a measured one from the Crystallography Open Database"}, "values": {"host_band_gap_eV": 0.77, "stable_charges": [0, -1, -2], "further_charges_may_be_stable": true, "transition_levels": [{"charges": "0/-1", "above_valence_band_eV": 0.23, "below_conduction_band_eV": 0.53}, {"charges": "-1/-2", "above_valence_band_eV": 0.67, "below_conduction_band_eV": 0.1}], "formation_energy_with_fermi_level_at_valence_band_top_eV": {"0": 2.1, "-1": 2.33, "-2": 3.0, "-3": 4.08}, "formation_energy_with_fermi_level_in_mid_gap_eV": 1.95, "growth_for_these_energies": {"favours_the_defect": "most", "chemical_potentials_from_elements_at_0_K_eV": {"Fe": -0.1, "Ge": 0.0}, "in_equilibrium_with": ["elemental Ge", "solid Fe₃Ge from the Materials Project"]}}, "measured": ["Measured on Ge (Fd-3m): defect level above the valence band 0.35 eV (for Fe, deep acceptor).", "Measured on Ge (Fd-3m): defect level above the valence band 0.52 eV (for Fe, acceptor, second of two levels).", "Measured on Ge (Fd-3m): defect level above the valence band 0.34 eV (for Fe, acceptor, A- state, resistivity).", "Measured on Ge (Fd-3m): defect level above the valence band 0.34 eV (for Fe, double acceptor, first ionization level).", "Measured on Ge (Fd-3m): defect level above the valence band 0.34 eV (for Fe, 300 K, acceptor).", "Measured on Ge (Fd-3m): defect level above the valence band 0.34 eV (for Fe, double acceptor, first ionisation level).", "Measured on Ge (Fd-3m): defect level below the conduction band 0.27 eV (for Fe, acceptor).", "Measured on Ge (Fd-3m): defect level below the conduction band 0.342 eV (single crystal, for Fe, double acceptor (-/2-), substitutional, not corrected for 0.050 eV capture barrier, DLTS).", "Measured on Ge (Fd-3m): defect level below the conduction band 0.3 eV (for Fe, double acceptor, doubly charged A2-).", "Measured on Ge (Fd-3m): defect level below the conduction band 0.27 eV (for Fe, second level of double acceptor)."], "ground_state": {"method": "r²SCAN", "program": "our DFT code", "energy_above_hull_meV_per_atom": 0, "magnetic_order": "none"}, "notes_on_the_results": {"notes": ["Charges from 0 to −4 were calculated, in a supercell of 54 atoms whose images lie 12.0 Å apart. There, at one mean-value k-point, away from Γ, VASP relaxed 26 defect structures with PBEsol, and then, with r²SCAN, the best at each charge that the defect held. A relaxation stops, often at its first step in the second functional, once it is predicted to gain under 4 meV more in the first or 8 meV in the second, and that gain is counted. One that runs out of steps may have up to 50 meV left. The size correction (after Kumagai and Oba) uses a static permittivity of 17.5. Across a direct gap of only 0.37 eV that permittivity may be too large, and so the correction too small.", "Aligned by the mean electrostatic potential, HSE06's valence-band top lies 0.12 eV below r²SCAN's, and its conduction-band bottom 0.24 eV above r²SCAN's, whose gap is 0.41 eV with the supercell's settings. Unless it is said below, a deep level stays put while those edges move, so its depth changes by that edge's shift.", "With r²SCAN, VASP also relaxed the states that are stable or nearly so in a larger supercell, of 128 atoms whose images lie 16.0 Å apart, and corrected them likewise. That changed their energies by +0.08 eV at 0, +0.12 eV at −1 and +0.12 eV at −2. The results include those changes, while the structures, the relaxation that follows a capture and any other state's energy are the first cell's. Counting from the valence-band top, the first cell alone gave (0/−1) at 0.19 eV; (−1/−2) at 0.67 eV. A still larger cell might move the formation energy by up to as much again, either way.", "At a charge of 0 the hole has a wide orbital made of the band's own states, so that hole's energy is counted from the valence-band top, and moves with it from r²SCAN to HSE06.", "At a charge of −2, with two unpaired electrons and 83% of the atoms' spin on one Fe, it has 4 Ge at 2.29 Å, where Ge had 4 Ge at 2.46 Å. At a charge of −1, with three unpaired electrons and 87% of the atoms' spin on one Fe, it has 4 Ge at 2.35 Å, where Ge had 4 Ge at 2.46 Å. At a charge of 0, with four unpaired electrons and 88% of the atoms' spin on one Fe, it has 4 Ge at 2.39 to 2.42 Å, where Ge had 4 Ge at 2.46 Å.", "These energies put the crystal 1 meV per atom above its competing phases of other formulas, which is within the functional's error, so it is taken as level with them, which narrows the chemical potentials' range or fixes them.", "The following capture's numbers are only for information, and aren't settled, since a carrier has a wide orbital, which so small a cell confines. At a charge of 0 the defect can capture an electron from the conduction-band bottom, which frees 0.53 eV. The atoms then move, by 1.5 amu^½ Å in mass-weighted distance, and give 0.10 eV to phonons, so the emission peaks at 0.43 eV. By the forces that set off that motion, the phonons' mean energy is 25 meV, and so the Huang–Rhys factor is 4.0. That makes the band 0.12 eV wide at half its height in the cold, and 0.18 eV at 300 K. The two states' parabolas cross 0.46 eV up, which is the classical barrier to capture without light. Any error in HSE06's gap passes into these energies.", "Where Fe has a partly filled d or f shell, its levels are less sure, since r²SCAN misplaces such a shell. The spin isn't settled, since in the first supercell, with two unpaired electrons the charge of 0 lies only about 0.09 eV higher than with four; and with five unpaired electrons the charge of −1 lies only about 0.13 eV higher than with three; and with four unpaired electrons the charge of −2 lies only about 0.07 eV higher than with two. No run was made at a positive charge, since the search stops where PBEsol shows no level of the defect's own for more holes, so such a state isn't ruled out. That near the conduction-band bottom, and at so high a charge, (−1/−2) may not lie in the gap at all, given the error of the correction for the cell's size.", "With the Fermi level at the valence-band top, the formation energy is 6.04 eV at a charge of −4. By these runs that charge is never stable, and in a larger cell the defect may not keep it.", "At a charge of −3, where it isn't stable, the last carriers may be the band's own, which only so small a cell holds near the defect. The level (−1/−2) lies inside r²SCAN's own conduction band, and would leave the gap if it moved with that edge to HSE06's. Only the nearest neighbours are listed, so longer bonds may be left out.", "The functionals r²SCAN and HSE06 agree that this defect can turn negative (an acceptor level), but not on its charges: in r²SCAN it is stable at a charge of 0, −1 and −2; in HSE06 at 0 and −1. A level counts here however deep it is, and needn't dope the crystal. Further charges may be stable in each. No level has a value in two of them. These results aren't independent: the hybrid starts from r²SCAN's structures and spins and tries no other charge, and r²SCAN takes HSE06's band edges. The defect wasn't calculated in DD-RSH-CAM.", "Across a series of dopants on Ge's site in this crystal, r²SCAN, HSE06 and DD-RSH-CAM mostly agree on the trend of the levels that all three give as values. Among 17 dopants, 51 pairs of those levels have the same charges and lie at least 5% of the gap apart in some functional, and all three put 48 of these pairs in the same order. That leaves out any level that one of them doesn't settle, on which they may agree less. On whether a dopant can turn positive, negative, both or neither anywhere in the gap, they agree for 21 of the 24 whose stable charges all three give.", "The remaining notes are on the crystal's structure and ground state.", "In r²SCAN, a gap as narrow as this crystal's is often half the real one, or less."]}, "run_times": {"this_property": ["Our DFT code, r²SCAN single point (2 atoms, 6×6×6 k-mesh): 4 s on 4 vCPUs (Intel Xeon).", "Our DFT code, HSE06 single point with band energies (2 atoms, 7×7×7 k-mesh, bands at 3 k-points): 10 s on 16 vCPUs (AMD EPYC).", "Our DFT code, r²SCAN single point with band energies (2 atoms, 7×7×7 k-mesh, bands at 4 k-points): 5 s on 4 vCPUs (Intel Xeon).", "Our DFT code, r²SCAN DFPT Γ-point phonons, permittivity and Born charges with their ground state (2 atoms, 9×9×9 k-mesh, further k-points of its own for the field's response): 20 s on 4 vCPUs (Intel Xeon).", "pydefect, finite-size charge corrections, 34 runs: 2 to 4 s each on 4 vCPUs (AMD EPYC), summing to 79 s.", "Its runs, timed or not, include those on the perfect crystal, and any on an element, but not those behind its hull of competing phases."]}}